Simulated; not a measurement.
{"conductor": "PtAl (B20)", "space_group": "P2_13 (198)", "shape": "a free-standing (100) film with both faces ending in Al and Pt that, as cut, lies 0.92 Å above the next layer, of Al and Pt", "atoms_in_the_bare_cut's_repeat": "Al10Pt10", "cover_on_the_upper_face": "H", "nominal_thickness_nm_at_r²SCAN's_lattice": 1.22, "series": ["The (100) films of PtAl (B20) with both faces ending in Al and Pt that, as cut, lies 0.92 Å above the next layer, of Al and Pt, with H on the upper face", "Covers on the 1.22 nm (100) film of PtAl (B20) with both faces ending in Al and Pt that, as cut, lies 0.92 Å above the next layer, of Al and Pt"], "about": "The ballistic conductance counts the channels that are open along the current, with the atoms at rest. It's the most that this perfect periodic structure could pass, with ideal contacts, and isn't a resistivity: a real line conducts far less once it's longer than a mean free path, and roughness can scatter its surface's states most.", "method": "Plane-wave PAW DFT in VASP, in r²SCAN, PBEsol, RPBE and PBEsol+SOC, at 450 eV, with the datasets H, Al and Pt, about 13 Å of vacuum and no dipole correction. The structure is r²SCAN's, and in PBEsol and RPBE it's scaled evenly to that method's own bulk volume, without being relaxed again. PBEsol+SOC adds spin–orbit coupling to PBEsol's converged potential, without further self-consistency. The self-consistent run, which gives the work function, has a Gaussian smearing of 0.06 eV, and k-points that span 60 Å or more. In its fixed potential we took the bands and their slopes at 288 k-points in r²SCAN. Our own script then continued each level linearly across its cell of that mesh, found the chemical potential at 300 K, and averaged the number of open channels over the electrons' energies. The bulk's values are calculated likewise, along the same direction. The nominal thickness is that of a layer that holds the conductor's atoms at the bulk's mean volume for an atom. The adsorption energy is over the bare film and half of a molecule of H2, at 0 K and with no zero-point energy, so a negative one binds. 1 fΩ m² is 10⁻¹⁵ Ω m², and one quantum is 77.5 µS.", "structure_found_by": "It's a flat cut through the crystal. It keeps r²SCAN's bulk lattice along its plane, in the shortest repeat. PBEsol relaxed all its atoms, both as cut and from a shaken start with no symmetry. The shaken one ended no lower, to within 7 meV, so r²SCAN then relaxed the other. Longer repeats and other packings weren't searched, so it needn't be the lowest form, and a real film might reconstruct or break up. One H atom in each repeat was then set on the upper face at 6 places in turn, and the whole film was shaken and relaxed in PBEsol. Those ended up to 0.24 eV apart, and r²SCAN relaxed the lowest, in any symmetry that it nearly had and that cost it no energy. It did the same for the next that was over 0.02 eV higher, and this is the lower of the two. Other coverages, other orders and starts beneath the face weren't tried. The cover has one atom in each repeat of the bare film, or 4.2 per nm². It's perfectly ordered, so it changes the bands but scatters nothing. Its atoms lie 4.9 Å apart, in rows that are 4.9 Å apart and run at 0° to [010] and 90° to [001]. r²SCAN's relaxation has 0.1 eV of smearing, and k-points that span 40 Å or more. With those it also tried a start with parallel moments and one with mixed signs. No moment of 0.1 μB stayed that lowers the cell by 3 meV, so the final runs start with no spin.", "tests": "Our sums gave free electrons' exact conductance within 1% in one, two and three dimensions, but they can miscount at a node or a small gap, usually upwards, unless the mesh there is very fine. Several metals' bulk conductances are within about 1% of those that a second code, our DFT code, gave by another method, and CoSi's and CuAl2's within 3%. A finer mesh moved most tested bulks' by at most about 1%. In seven films, of Cu, Ru, Mo, NiAl, MoP, CoSi and NbAs, a cutoff of 600 eV, 5 Å more vacuum, denser k-points or a finer mesh for the bands moved r²SCAN's conductance by at most 1.1%, its excess energy by 0.4% and its work function by 0.03 eV (0.7%). ", "lab_check": "The conductance hasn't been checked against measurements. The work functions missed our check, on 24 clean faces of ten elements, in films of 1.5 nm or more, against Derry, Kern and Worth's recommended values (as arXiv:1902.07811 quotes them). On average r²SCAN's were 0.28 eV (5.9%) off, PBEsol's 0.20 eV (4.2%) and RPBE's 0.41 eV (8.7%), mostly too low, where our mark was 5%. Their changes between faces were 38 to 43% off, against a mark of 35%, though about 89% had the right sign.", "results": {"r²SCAN": {"ballistic_conductance_along": {"[010]": {"in_quanta_of_2e2_over_h_per_nm_of_width": 4.25, "per_area_of_the_cross_section_per_fOhm_m2": 0.27, "the_bulk's_per_fOhm_m2": 0.202, "over_the_bulk's": 1.34, "over_the_bare_film's": 0.851, "quanta_with_the_chemical_potential_shifted_by_eV": {"-0.2": 4.06, "-0.1": 4.0, "+0.1": 4.79, "+0.2": 4.94}, "conductivity_over_the_bulk's_if_all_states_had_one_lifetime": 1.09}, "[001]": {"in_quanta_of_2e2_over_h_per_nm_of_width": 4.79, "per_area_of_the_cross_section_per_fOhm_m2": 0.304, "the_bulk's_per_fOhm_m2": 0.202, "over_the_bulk's": 1.51, "over_the_bare_film's": 0.976, "quanta_with_the_chemical_potential_shifted_by_eV": {"-0.2": 5.09, "-0.1": 4.81, "+0.1": 4.93, "+0.2": 4.58}, "conductivity_over_the_bulk's_if_all_states_had_one_lifetime": 1.42}}, "density_of_states_at_the_chemical_potential_per_eV_and_atom_of_the_conductor": 0.217, "the_bulk's_density_of_states": 0.136, "mean_of_the_two_faces'_work_functions_eV": 4.71, "adsorption_energy_eV_per_atom": -0.25}, "PBEsol": {"lengths_scaled_by": 0.9981, "ballistic_conductance_along": {"[010]": {"in_quanta_of_2e2_over_h_per_nm_of_width": 4.32, "per_area_of_the_cross_section_per_fOhm_m2": 0.275, "the_bulk's_per_fOhm_m2": 0.209, "over_the_bulk's": 1.32, "over_the_bare_film's": 0.845, "quanta_with_the_chemical_potential_shifted_by_eV": {"-0.2": 4.15, "-0.1": 4.02, "+0.1": 4.92, "+0.2": 5.11}, "conductivity_over_the_bulk's_if_all_states_had_one_lifetime": 1.08}, "[001]": {"in_quanta_of_2e2_over_h_per_nm_of_width": 4.88, "per_area_of_the_cross_section_per_fOhm_m2": 0.311, "the_bulk's_per_fOhm_m2": 0.209, "over_the_bulk's": 1.49, "over_the_bare_film's": 0.975, "quanta_with_the_chemical_potential_shifted_by_eV": {"-0.2": 5.18, "-0.1": 4.9, "+0.1": 4.97, "+0.2": 4.65}, "conductivity_over_the_bulk's_if_all_states_had_one_lifetime": 1.41}}, "density_of_states_at_the_chemical_potential_per_eV_and_atom_of_the_conductor": 0.233, "the_bulk's_density_of_states": 0.149, "mean_of_the_two_faces'_work_functions_eV": 4.71, "adsorption_energy_eV_per_atom": -0.37}, "RPBE": {"lengths_scaled_by": 1.0133, "ballistic_conductance_along": {"[010]": {"in_quanta_of_2e2_over_h_per_nm_of_width": 4.33, "per_area_of_the_cross_section_per_fOhm_m2": 0.272, "the_bulk's_per_fOhm_m2": 0.232, "over_the_bulk's": 1.17, "over_the_bare_film's": 0.83, "quanta_with_the_chemical_potential_shifted_by_eV": {"-0.2": 4.34, "-0.1": 4.02, "+0.1": 4.9, "+0.2": 5.17}, "conductivity_over_the_bulk's_if_all_states_had_one_lifetime": 0.987}, "[001]": {"in_quanta_of_2e2_over_h_per_nm_of_width": 5.0, "per_area_of_the_cross_section_per_fOhm_m2": 0.314, "the_bulk's_per_fOhm_m2": 0.232, "over_the_bulk's": 1.35, "over_the_bare_film's": 0.98, "quanta_with_the_chemical_potential_shifted_by_eV": {"-0.2": 5.32, "-0.1": 5.01, "+0.1": 5.1, "+0.2": 4.75}, "conductivity_over_the_bulk's_if_all_states_had_one_lifetime": 1.33}}, "density_of_states_at_the_chemical_potential_per_eV_and_atom_of_the_conductor": 0.244, "the_bulk's_density_of_states": 0.185, "mean_of_the_two_faces'_work_functions_eV": 4.56, "adsorption_energy_eV_per_atom": -0.07}, "PBEsol+SOC": {"lengths_scaled_by": 0.9981, "ballistic_conductance_along": {"[010]": {"in_quanta_of_2e2_over_h_per_nm_of_width": 4.07, "per_area_of_the_cross_section_per_fOhm_m2": 0.259, "the_bulk's_per_fOhm_m2": 0.198, "over_the_bulk's": 1.31, "over_the_bare_film's": 0.874, "quanta_with_the_chemical_potential_shifted_by_eV": {"-0.2": 4.04, "-0.1": 3.87, "+0.1": 4.62, "+0.2": 4.81}, "conductivity_over_the_bulk's_if_all_states_had_one_lifetime": 1.13}, "[001]": {"in_quanta_of_2e2_over_h_per_nm_of_width": 4.57, "per_area_of_the_cross_section_per_fOhm_m2": 0.291, "the_bulk's_per_fOhm_m2": 0.198, "over_the_bulk's": 1.47, "over_the_bare_film's": 1.02, "quanta_with_the_chemical_potential_shifted_by_eV": {"-0.2": 4.92, "-0.1": 4.57, "+0.1": 4.62, "+0.2": 4.37}, "conductivity_over_the_bulk's_if_all_states_had_one_lifetime": 1.43}}, "density_of_states_at_the_chemical_potential_per_eV_and_atom_of_the_conductor": 0.236, "the_bulk's_density_of_states": 0.167}}, "agreement_on_the_conductance_per_area": {"[010]": {"range_across_methods_as_percent_of_their_mean": 6, "it_is": "above the bulk's in every method"}, "[001]": {"range_across_methods_as_percent_of_their_mean": 8, "it_is": "above the bulk's in every method"}}, "inside_the_film": {"about": "In r²SCAN. The shares of the conductance along [010] weigh each state by its projections on the atoms' spheres, which favour d orbitals.", "layers": 10, "spacings_of_the_top_layers_in_the_bulk_and_here_A": [[0.923, 0.811], [1.516, 1.594], [0.923, 0.889]], "the_cover": {"atoms_per_nm2": 4.2, "height_over_the_conductor's_highest_atom_A": 1.52, "bonds_within_1.25_times_its_shortest_A": {"Pt": [1.6]}, "percent_of_the_conductance": 0.9}, "percent_of_the_conductance_by_layer_from_the_top": [["AlPt", 10.8], ["AlPt", 12.1], ["AlPt", 8.9], ["AlPt", 10.0], ["AlPt", 8.1], ["AlPt", 7.9], ["AlPt", 9.0], ["AlPt", 7.9], ["AlPt", 12.2], ["AlPt", 12.1]]}, "structure_in_r²SCAN": {"repeat_A": [[4.8774, 0.0, 0.0], [0.0, 4.8774, 0.0]], "currents'_directions": {"[010]": [1.0, 0.0, 0.0], "[001]": [0.0, 1.0, 0.0]}, "atoms_A": [["Pt", 6.483, 4.156, 7.628], ["Al", 5.601, 6.657, 7.604], ["Al", 4.058, 4.133, 8.298], ["Pt", 8.047, 6.567, 8.396], ["Pt", 5.566, 5.683, 9.987], ["Al", 6.528, 8.098, 9.947], ["Al", 8.013, 5.679, 10.825], ["Pt", 4.078, 8.132, 10.818], ["Pt", 6.495, 4.154, 12.371], ["Al", 5.561, 6.6, 12.387], ["Al", 4.054, 4.163, 13.267], ["Pt", 7.998, 6.597, 13.258], ["Pt", 5.538, 5.689, 14.818], ["Al", 6.491, 8.123, 14.813], ["Al", 7.986, 5.694, 15.708], ["Pt", 4.061, 8.118, 15.702], ["Pt", 6.512, 4.176, 17.22], ["Al", 5.653, 6.622, 17.377], ["Al", 4.078, 4.305, 18.087], ["Pt", 8.134, 6.76, 18.131], ["H", 3.351, 1.406, 19.653]]}, "run_times": ["r²SCAN relaxation of a bulk crystal, in VASP, 2 runs (8 atoms): 48 to 188 s each on 16 vCPUs (AMD EPYC).", "r²SCAN bands of a bulk crystal, in VASP (8 atoms): 1,477 s on 32 vCPUs (AMD EPYC).", "PBEsol relaxation of a bulk crystal, in VASP, 2 runs (8 atoms): 23 to 57 s each on 16 vCPUs (AMD EPYC, Intel Xeon).", "PBEsol bands of a bulk crystal, in VASP (8 atoms): 867 s on 32 vCPUs (Intel Xeon).", "RPBE relaxation of a bulk crystal, in VASP, 2 runs (8 atoms): 16 to 48 s each on 16 vCPUs (Intel Xeon).", "RPBE bands of a bulk crystal, in VASP (8 atoms): 452 s on 32 vCPUs (AMD EPYC).", "PBEsol bands with spin–orbit coupling of a bulk crystal, in VASP (8 atoms): 1,218 s on 32 vCPUs (Intel Xeon).", "PBEsol relaxation of a film, in VASP, 10 runs (20 to 21 atoms): 136 to 2,321 s each on 32 vCPUs (AMD EPYC, Intel Xeon).", "r²SCAN relaxation of a film, in VASP, 3 runs (20 to 21 atoms): 1,322 to 1,750 s each on 32 vCPUs (Intel Xeon).", "r²SCAN single point of a film, in VASP, 7 runs (20 to 21 atoms): 347 to 1,686 s each on 32 vCPUs (AMD EPYC, Intel Xeon).", "r²SCAN bands of a film, in VASP, 2 runs (20 to 21 atoms): 2,146 to 3,294 s each on 32 vCPUs (AMD EPYC, Intel Xeon).", "r²SCAN single point of a bulk crystal, in VASP (8 atoms): 227 s on 16 vCPUs (AMD EPYC).", "PBEsol bands of a film, in VASP, 2 runs (20 to 21 atoms): 866 to 1,264 s each on 32 vCPUs (AMD EPYC).", "PBEsol single point of a bulk crystal, in VASP (8 atoms): 63 s on 16 vCPUs (Intel Xeon).", "RPBE bands of a film, in VASP, 2 runs (20 to 21 atoms): 1,641 to 1,807 s each on 32 vCPUs (Intel Xeon).", "RPBE single point of a bulk crystal, in VASP (8 atoms): 135 s on 16 vCPUs (Intel Xeon).", "PBEsol bands with spin–orbit coupling of a film, in VASP, 2 runs (20 to 21 atoms): 4,816 to 7,744 s each on 32 vCPUs (AMD EPYC).", "PBEsol relaxation of a film, in VASP, which ended unfinished (21 atoms): 2,130 s on 32 vCPUs (AMD EPYC).", "r²SCAN relaxation of a molecule, in VASP, 2 runs (2 atoms): 26 to 31 s each on 16 vCPUs (AMD EPYC).", "r²SCAN single point of a molecule, in VASP (2 atoms): 12 s on 16 vCPUs (AMD EPYC).", "PBEsol single point of a film, in VASP (20 atoms): 205 s on 32 vCPUs (AMD EPYC).", "PBEsol relaxation of a molecule, in VASP, 2 runs (2 atoms): 6 to 11 s each on 16 vCPUs (AMD EPYC, Intel Xeon).", "PBEsol single point of a molecule, in VASP (2 atoms): 7 s on 16 vCPUs (AMD EPYC).", "RPBE single point of a film, in VASP (20 atoms): 291 s on 32 vCPUs (AMD EPYC).", "RPBE relaxation of a molecule, in VASP, 2 runs (2 atoms): 6 to 25 s each on 16 vCPUs (AMD EPYC).", "RPBE single point of a molecule, in VASP (2 atoms): 8 s on 16 vCPUs (AMD EPYC)."]}